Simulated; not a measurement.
{"formula": "Fe3Co5", "space_group": "R-3m", "property": "magnetic ground state among collinear orders", "method": {"name": "r²SCAN", "program": "dft", "known_error": "On metals of V to Ni other than oxides and halides in our tests, it told rightly whether a magnet has a net moment or is an antiferromagnet in 82 of 96, made strong magnets' net moments 14% too large on average, and gave moments to 13 of 22 that have no magnetic order. Its competing phases and elements may have used any of our builds. Put on one zero, their energies agreed within 0.13 meV per atom in nine of ten, but about one magnetic run in fifty ended in another state."}, "notes": ["The moments are spins alone, and a site's is that within a sphere whose radius is about 0.4 of its atom's shortest bond.", "A label such as Fe1 counts that element's sites, in the structure's order.", "Moments that are too large can reverse the polarisation's sign, as they do in iron.", "r²SCAN puts the magnetic metals Cr, Fe and Co too low in energy beside many of their compounds, so one that has been made can seem unstable, most of all where that element is among its competing phases.", "In our tests r²SCAN made most magnetic metals' net moments too large, a few by over half. A weak moment can be several times too large, and even a large one may not be real."], "caution": "Some of these results are doubtful; see the notes after them.", "structure": {"cell": {"a": 3.997, "c": 19.585}, "sites": [["Fe", "3a", 0, 0, 0], ["Fe", "6c", 0, 0, 0.2496], ["Co", "3b", 0, 0, 0.5], ["Co", "6c", 0, 0, 0.1248], ["Co", "6c", 0, 0, 0.3751]], "relaxed_in": "r²SCAN", "starting_structure": "a calculated one from the Alexandria database"}, "values": {"magnetic_order": "ferromagnetic", "kind_of_order_is_decided_in_this_method": true, "net_moment_μB_per_formula_unit": 18.13, "magnetisation_T": 2.34, "site_moments_μB": {"Fe1": 3.06, "Fe2": 3.01, "Co1": 2.08, "Co2": 2.0, "Co3": 1.96}, "spin_polarisation_at_fermi_level_percent": -65, "list_of_orders": [{"order": "parallel spins", "energy_meV_per_magnetic_atom": 0}, {"order": "spins opposed in none of the Co2–Fe1 pairs at 2.44 Å, none of the Co2–Fe2 pairs at 2.44 Å and all of the Co1–Co3 pairs at 2.45 Å", "energy_meV_per_magnetic_atom": 137}, {"order": "spins opposed in all of the Co2–Fe1 pairs at 2.44 Å, none of the Co2–Fe2 pairs at 2.44 Å and none of the Co1–Co3 pairs at 2.45 Å", "energy_meV_per_magnetic_atom": 233}]}, "ground_state": {"method": "r²SCAN", "program": "dft", "energy_above_hull_meV_per_atom": 19}, "notes_on_the_results": {"notes": ["By their coarse meshes of k-points, the list's energies can be several meV off.", "The polarisation is averaged over about 0.1 eV, and is negative since it favours the minority spin.", "This is the lowest state found from 34 collinear starts. The list's distances and energies, per Fe or Co atom, are from rougher runs with fewer k-points, on the structure relaxed from parallel spins. The list leaves out further states, from +236 up."]}}